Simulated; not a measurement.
{"material": "Fm-3m Rh(100) on Pm-3m ScAl₃(100)", "family": "joints between two conductors", "design": {"substrate": "ScAl3", "film": "Rh", "fit": 1}, "method": "One abrupt interface between two stoichiometric slabs in vacuum, at 0 K, with the film strained to the substrate. Indices are on the axes of each space group's standard setting. Each crystal was relaxed beforehand in r²SCAN+rVV10 in VASP. The learned potential PET-MAD ranked its faces and endings, and with D3 chose the arrangement, and but for magnetic metals and some other magnets set the film's thinning and inner displacements and each slab's far face, which DFT holds as they are. r²SCAN+rVV10 in our DFT code (PAW, 480 eV, dipole correction) relaxed up to 6 Å on each side of the interface, and the same atoms of each slab alone, for up to three pairs of endings. The values are those of the pair with the highest work of separation less the cost of its two cuts, which is the potential's less what the bare slabs gain in DFT.", "check_against_measurements": {"summary": "The works were compared with published values for 30 pairs. The 6 pairs of solid elements, whose values rest on estimated surface energies, were 0.27 J/m² off (root mean square), but the 24 of a metal on a carbide, nitride or boride, mostly measured as liquid drops and then raised by 28% (the median by which the solid metals' calculated surface energies exceed their liquids' measured surface tensions), were 1.3 J/m² too high on average, and their differences hardly beat predicting none (1.15 against 1.26 J/m²). The work functions of 41 faces, nearly all of elements, were 0.31 eV off, and 0.11 eV too low on average. Works between other compounds, and the distance, are unchecked. About a fifth of the library was added after this comparison: most of its magnets, ordered alloys and semimetals, every crystal of over 24 atoms, and those with Pr, Nd or a noble gas.", "properties": {"work of separation": {"bar": "missed, with an error in a change of 1.18 J/m², against a bar of 0.45 and 1.44 for predicting no change", "least_change_taken_as_resolved": "1.45 J/m²"}, "contact potential": {"bar": "missed, with an error in a change of 0.41 eV, against a bar of 0.30 and 0.82 for predicting no change", "least_change_taken_as_resolved": "0.45 eV"}}}, "warnings": ["Nothing tests how far the two crystals would react in time, or whether this interface could be grown. Other faces, endings or oxygen contents can give very different values."], "substrate": {"formula": "ScAl3", "space_group": "Pm-3m", "lattice_lengths_A": [4.079, 4.079, 4.079], "face": "(100)", "cells_in_the_ending": 1, "outer_planes_before_relaxing": "Al₂, ScAl at 2.0 Å", "on_the_relaxed_bare_face": "each element's outermost atom lies at a depth of 0.0 Å for Al and 2.1 Å for Sc", "bare_work_function_eV": 4.41}, "film": {"formula": "Rh", "space_group": "Fm-3m", "lattice_lengths_A": [3.795, 3.795, 3.795], "face": "(100)", "cells_in_the_ending": 1, "outer_planes_before_relaxing": "Rh, Rh at 1.9 Å", "note": "The lattice lengths are the unstrained crystal's, and the bare levels the strained film's.", "bare_work_function_eV": 5.17}, "fit": "9 cells of Rh(100) on 4 of ScAl₃(100), with [01-1] along [010], in 66.6 Å² and 111 atoms; the film is strained by +1.4% and +1.4% in the plane and −1.1% along its normal", "values": {"work_of_separation_J_per_m2": 5.02, "shortest_distance_across_A": 2.35, "contact_potential_eV": 0.76}, "standard_errors": {}, "definitions": {"work_of_separation_J_per_m2": "The energy to part the interface into two relaxed slabs, with the film still strained.", "shortest_distance_across_A": "The shortest distance between an atom of the substrate and one of the film.", "contact_potential_eV": "The film's work function less the substrate's, on the bare faces that join."}, "search": ["the learned potential PET-MAD, with D3's dispersion, relaxed 32 placings of 2 pairs of endings, and has a work of separation of 5.19 J/m² for this one", "ScAl₃ ends, before relaxing and in one cell of its face, in Al₂, ScAl at 2.0 Å"], "other_endings": ["in the same DFT with ScAl₃ ending in ScAl, Al₂ at 2.0 Å, which ranks 0.41 J/m² behind: contact potential +1.44 eV and work of separation 4.60 J/m², with a bare work function of 3.73 eV for ScAl₃ and Rh–Al nearest across (its joined cell's furthest atom, of Al, moved 0.52 Å)"], "bonding": "shortest distance across 2.35 Å (Rh–Al, the film's atom first); contacts within 1.17 times their covalent radii and 0.7 Å of both atoms' shortest: Rh–Al 36.1 per nm² at 2.35–2.70 Å", "structure": {"cell_A": [[8.159, 0.0, 0.0], [0.0, 8.159, 0.0], [0.0, 0.0, 38.4]], "symbols": "Sc Al Al Al Sc Al Al Al Sc Al Al Al Sc Al Al Al Sc Al Al Al Sc Al Al Al Sc Al Al Al Sc Al Al Al Sc Al Al Al Sc Al Al Al Sc Al Al Al Sc Al Al Al Rh Rh Rh Rh Rh Rh Rh Rh Rh Rh Rh Rh Rh Rh Rh Rh Rh Rh Rh Rh Rh Rh Rh Rh Rh Rh Rh Rh Rh Rh Rh Rh Rh Rh Rh Rh Rh Rh Rh Rh Rh Rh Rh Rh Rh Rh Rh Rh Rh Rh Rh Rh Rh Rh Rh Rh Rh Rh Rh Rh Rh Rh Rh", "substrate_atoms": 48, "positions_from_the_learned_potential_A": [[8.16, 0.0, 7.57], [2.04, 2.04, 7.54], [0.0, 2.04, 9.57], [2.04, 0.01, 9.57], [8.16, 0.0, 11.65], [2.04, 2.04, 11.64], [8.16, 2.03, 13.65], [2.08, 0.0, 13.71], [0.0, 8.16, 15.63], [2.06, 2.03, 15.75], [8.16, 2.16, 17.61], [1.61, 0.0, 18.06], [8.16, 4.08, 7.57], [2.04, 6.12, 7.54], [0.0, 6.12, 9.57], [2.04, 4.09, 9.57], [8.16, 4.08, 11.65], [2.04, 6.12, 11.64], [8.16, 6.13, 13.65], [2.05, 4.08, 13.65], [0.0, 4.08, 15.56], [2.06, 6.13, 15.75], [0.0, 6.0, 17.61], [1.92, 4.08, 17.61], [4.08, 0.0, 7.57], [6.12, 2.04, 7.54], [4.08, 2.04, 9.57], [6.12, 0.01, 9.57], [4.08, 0.0, 11.65], [6.12, 2.04, 11.64], [4.08, 2.0, 13.71], [6.08, 0.0, 13.71], [4.08, 8.16, 16.0], [6.11, 2.03, 15.75], [4.08, 2.48, 18.07], [6.56, 0.0, 18.06], [4.08, 4.08, 7.57], [6.12, 6.12, 7.54], [4.08, 6.12, 9.57], [6.12, 4.09, 9.57], [4.08, 4.08, 11.65], [6.12, 6.12, 11.64], [4.08, 6.16, 13.71], [6.11, 4.08, 13.65], [4.08, 4.08, 15.63], [6.11, 6.13, 15.75], [4.08, 5.68, 18.06], [6.24, 4.09, 17.61], [5.44, 1.36, 30.86], [4.08, 2.72, 29.08], [2.72, 4.08, 27.21], [4.08, 2.72, 25.34], [2.7, 4.08, 23.47], [4.08, 2.73, 21.65], [2.76, 4.08, 19.79], [0.01, 1.36, 30.86], [6.8, 2.72, 29.08], [5.44, 4.08, 27.21], [6.8, 2.72, 25.34], [5.46, 4.08, 23.47], [6.82, 2.74, 21.57], [5.4, 4.08, 19.79], [2.72, 1.36, 30.86], [1.36, 2.72, 29.08], [0.0, 4.08, 27.21], [1.36, 2.72, 25.34], [0.0, 4.08, 23.45], [1.34, 2.74, 21.57], [0.0, 4.08, 19.24], [5.44, 6.8, 30.86], [4.08, 8.16, 29.08], [2.72, 1.36, 27.21], [4.08, 0.0, 25.34], [2.72, 1.36, 23.47], [4.08, 8.16, 21.58], [2.72, 1.37, 19.77], [0.01, 6.8, 30.86], [6.8, 8.16, 29.08], [5.44, 1.36, 27.21], [6.8, 0.0, 25.34], [5.44, 1.36, 23.47], [6.81, 8.16, 21.65], [5.45, 1.36, 19.77], [2.72, 6.8, 30.86], [1.36, 8.16, 29.08], [0.0, 1.36, 27.21], [1.36, 0.0, 25.34], [8.16, 1.38, 23.47], [1.35, 0.0, 21.65], [0.0, 1.32, 19.79], [5.44, 4.08, 30.86], [4.08, 5.44, 29.08], [2.72, 6.8, 27.21], [4.08, 5.44, 25.34], [2.72, 6.8, 23.47], [4.08, 5.43, 21.65], [2.71, 6.79, 19.77], [0.01, 4.08, 30.86], [6.8, 5.44, 29.08], [5.44, 6.8, 27.21], [6.8, 5.44, 25.34], [5.44, 6.8, 23.47], [6.82, 5.42, 21.56], [5.45, 6.79, 19.76], [2.72, 4.08, 30.86], [1.36, 5.44, 29.08], [0.0, 6.8, 27.21], [1.36, 5.44, 25.34], [0.0, 6.78, 23.47], [1.34, 5.42, 21.57], [0.0, 6.84, 19.79]], "relaxed_positions_A": [[8.16, 0.0, 7.57], [2.04, 2.04, 7.54], [0.0, 2.04, 9.57], [2.04, 0.01, 9.57], [8.16, 0.0, 11.65], [2.04, 2.04, 11.64], [8.16, 2.03, 13.65], [2.07, 0.0, 13.71], [0.0, 8.16, 15.67], [2.05, 2.03, 15.76], [8.16, 2.15, 17.64], [1.61, 0.0, 18.13], [8.16, 4.08, 7.57], [2.04, 6.12, 7.54], [0.0, 6.12, 9.57], [2.04, 4.09, 9.57], [8.16, 4.08, 11.65], [2.04, 6.12, 11.64], [8.16, 6.13, 13.65], [2.05, 4.08, 13.65], [0.0, 4.08, 15.61], [2.05, 6.13, 15.76], [0.0, 6.01, 17.64], [1.93, 4.08, 17.64], [4.08, 0.0, 7.57], [6.12, 2.04, 7.54], [4.08, 2.04, 9.57], [6.12, 0.01, 9.57], [4.08, 0.0, 11.65], [6.12, 2.04, 11.64], [4.08, 2.01, 13.71], [6.09, 0.0, 13.71], [4.08, 8.16, 16.0], [6.11, 2.03, 15.76], [4.08, 2.47, 18.13], [6.55, 0.0, 18.13], [4.08, 4.08, 7.57], [6.12, 6.12, 7.54], [4.08, 6.12, 9.57], [6.12, 4.09, 9.57], [4.08, 4.08, 11.65], [6.12, 6.12, 11.64], [4.08, 6.15, 13.71], [6.11, 4.08, 13.65], [4.08, 4.08, 15.67], [6.11, 6.13, 15.76], [4.08, 5.69, 18.13], [6.23, 4.08, 17.64], [5.45, 1.36, 30.95], [4.08, 2.72, 29.18], [2.72, 4.08, 27.3], [4.08, 2.72, 25.43], [2.7, 4.08, 23.54], [4.08, 2.73, 21.71], [2.75, 4.08, 19.84], [0.01, 1.36, 30.95], [6.8, 2.72, 29.18], [5.44, 4.08, 27.3], [6.8, 2.72, 25.43], [5.46, 4.08, 23.54], [6.82, 2.74, 21.64], [5.41, 4.08, 19.85], [2.73, 1.36, 30.95], [1.36, 2.72, 29.18], [0.0, 4.08, 27.3], [1.36, 2.72, 25.43], [0.0, 4.08, 23.52], [1.35, 2.74, 21.64], [0.0, 4.08, 19.26], [5.45, 6.8, 30.95], [4.08, 8.16, 29.18], [2.72, 1.36, 27.3], [4.08, 0.0, 25.43], [2.72, 1.36, 23.54], [4.08, 8.16, 21.67], [2.72, 1.36, 19.84], [0.01, 6.8, 30.95], [6.8, 8.16, 29.18], [5.44, 1.36, 27.3], [6.8, 0.0, 25.43], [5.44, 1.36, 23.54], [6.81, 8.16, 21.71], [5.45, 1.36, 19.84], [2.73, 6.8, 30.95], [1.36, 8.16, 29.18], [0.0, 1.36, 27.3], [1.36, 0.0, 25.43], [8.16, 1.38, 23.54], [1.36, 0.0, 21.71], [0.0, 1.33, 19.84], [5.45, 4.08, 30.95], [4.08, 5.44, 29.18], [2.72, 6.8, 27.3], [4.08, 5.44, 25.43], [2.72, 6.8, 23.54], [4.08, 5.43, 21.71], [2.72, 6.79, 19.84], [0.01, 4.08, 30.95], [6.8, 5.44, 29.18], [5.44, 6.8, 27.3], [6.8, 5.44, 25.43], [5.44, 6.8, 23.54], [6.82, 5.42, 21.64], [5.45, 6.79, 19.84], [2.73, 4.08, 30.95], [1.36, 5.44, 29.18], [0.0, 6.8, 27.3], [1.36, 5.44, 25.43], [0.0, 6.78, 23.54], [1.35, 5.42, 21.64], [0.0, 6.83, 19.85]], "largest_force_eV_per_A": 0.039}, "run_times": ["structure search with the learned potential PET-MAD and D3 (111 atoms): 182 s on 16 vCPUs (Intel Xeon).", "r²SCAN+rVV10 relaxation of a slab in our DFT code, 5 runs (48 to 111 atoms): 19 to 125 s each on 16 vCPUs (AMD EPYC).", "r²SCAN+rVV10 single point of a slab in our DFT code, 5 runs (48 to 111 atoms): 13 to 309 s each on 16 vCPUs (AMD EPYC)."]}